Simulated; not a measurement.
{"formula": "Na2AgP4O12", "space_group": "C2/c", "property": "relaxed structure and formation energy", "method": {"name": "r²SCAN", "program": "dft", "known_error": "On oxides and halides in our tests, it missed measured formation enthalpies by 0.07 eV per atom and volumes by 1% on average. Its competing phases and elements may have used any of our builds. Put on one zero, their energies agreed within 0.13 meV per atom in nine of ten, but about one magnetic run in fifty ended in another state."}, "notes": ["A learned potential took the relaxation's first steps, and DFT finished it. No distortion of lower symmetry was looked for, except any that an order of spins or orbitals brings, so the crystal may be unstable against one.", "The hull is built from a list of measured and predicted phases of these elements, in the same method. Most of those were relaxed by a learned potential and then loosely by DFT, which in a few left the potential's cell as it was.", "In our tests the cohesive energies of 22 transition metals missed by 0.4 eV per atom on average, and a compound carries its elements' errors in proportion.", "A label such as P1 counts that element's sites, in the structure's order.", "The formation energy is relative to bcc Na, fcc Ag, black P (measured enthalpies usually start from red P or else from white P, which lies higher) and O₂ molecules.", "Our list of phases has no other structure of this formula, so none was compared.", "r²SCAN can choose the wrong magnetic order, or give one to a crystal that really has none."], "caution": "Some of these results are doubtful; see the notes after them.", "structure": {"cell": {"a": 9.391, "b": 14.212, "c": 7.807, "beta": 94.24}, "sites": [["Na", "8f", 0.1711, 0.1444, 0.1934], ["Ag", "4e", 0, 0.635, 0.25], ["P", "8f", 0.1079, 0.1616, 0.6223], ["P", "8f", 0.1461, 0.4259, 0.1828], ["O", "4e", 0, 0.3875, 0.25], ["O", "4e", 0, 0.8839, 0.25], ["O", "8f", 0.0503, 0.1479, 0.4428], ["O", "8f", 0.1427, 0.4686, 0.6668], ["O", "8f", 0.1491, 0.2591, 0.684], ["O", "8f", 0.1815, 0.3699, 0.0322], ["O", "8f", 0.244, 0.0956, 0.6545]], "relaxed_in": "r²SCAN", "before_relaxation": {"source": "a guess, made by putting other elements into another crystal's structure, and relaxing or resizing it with learned potentials", "space_group": "C2/c", "cell": {"a": 9.443, "b": 13.972, "c": 7.874, "beta": 94.43}, "sites": [["Na", "8f", 0.1715, 0.1471, 0.1915], ["Ag", "4e", 0, 0.638, 0.25], ["P", "8f", 0.1071, 0.1579, 0.6224], ["P", "8f", 0.1466, 0.4282, 0.1841], ["O", "4e", 0, 0.3903, 0.25], ["O", "4e", 0, 0.8876, 0.25], ["O", "8f", 0.0497, 0.1453, 0.4439], ["O", "8f", 0.143, 0.4647, 0.6638], ["O", "8f", 0.1502, 0.2566, 0.6849], ["O", "8f", 0.1828, 0.3688, 0.0382], ["O", "8f", 0.2423, 0.09, 0.6538]]}}, "values": {"formation_energy_eV_per_atom": -2.126, "energy_above_hull_meV_per_atom": 0, "cohesive_energy_eV_per_atom": 4.9, "band_gap_eV": 1.06, "gap_is_direct": false, "least_direct_gap_eV": 1.42, "density_g_per_cm3": 3.0, "volume_Å3_per_atom": 13.67, "magnetic_order": "ferromagnetic", "kind_of_order_is_decided_in_this_method": false, "net_moment_μB_per_formula_unit": 1.0, "dimensions_of_bonding": 3, "is_polar": false, "nearest_neighbours_Å": {"P–O": 1.48, "Ag–O": 2.12, "Na–O": 2.26}, "neighbours": {"Na": "5 O (1 at 2.26, 3 at 2.33 and 1 at 2.56 Å)", "Ag": "6 O (2 at 2.12, 2 at 2.14 and 2 at 2.68 Å) [AgO₆ octahedron, uneven bonds, angles 80 to 102°]", "P1 and P2": "4 O at 1.48 to 1.61 Å", "O1, O2 and O7": "2 P at 1.59 to 1.61 Å (133 to 140° apart)", "O3": "1 P at 1.48 Å and 2 Na at 2.26 and 2.33 Å", "O4 and O5": "1 P at 1.50 to 1.51 Å, 1 Ag at 2.12 to 2.14 Å and 1 Na at 2.33 to 2.56 Å", "O6": "1 P at 1.48 Å, 1 Na at 2.33 Å and 1 Ag at 2.68 Å"}, "shortest_distances_of_other_pairs_Å": {"Na–Ag": 3.09, "Na–Na": 3.39}, "lowest_mixture_of_other_formulas": [{"formula": "NaPO3", "space_group": "P-1", "share_of_atoms": 0.526, "formation_energy_eV_per_atom": -2.407, "structure_is_from": "the Materials Project"}, {"formula": "AgP2O6", "space_group": "C2/c", "share_of_atoms": 0.474, "formation_energy_eV_per_atom": -1.801, "structure_is_from": "OQMD"}], "energy_above_that_mixture_meV_per_atom": -6}, "notes_on_the_results": {"notes": ["Another state ties with parallel spins, which are shown by convention.", "The lowest orders that were compared lie within 1 meV per magnetic atom of each other, so in this method the crystal would order only below about 10 K, if at all, unless other pairs of spins couple more strongly.", "Through its 5 O, Na shares a face with 1 Ag, an edge with 1 Na, and corners with 5 P. Through its 6 O, Ag shares faces with 2 Na, and corners with 6 P. Through its 4 O, P1 shares corners with 3 Na, 1 Ag and 2 P (P–O–P 133 to 134°). Through its 4 O, P2 shares corners with 2 Na, 2 Ag and 2 P (P–O–P 134 to 140°).", "The relaxed crystal is itself among the listed phases, one built by analogy with a form of Na₂CuP₄O₁₂.", "The magnetic order is undecided, since the lowest states are too close to rank with confidence.", "The gap depends on the order: in r²SCAN and on the same k-points, another state, with opposed spins and no net moment, has a gap that is 0.10 eV wider.", "The band gap runs from the top of the valence bands at the zone-boundary point k = (0, 1, 0) in the majority spin to the bottom of the conduction bands at Γ in the other. The least direct gap within one spin lies at Γ. Here k is in the reciprocal axes of the conventional cell.", "Without a U, the gap in r²SCAN of a compound with moments on an open d shell can be several times too narrow."]}, "run_times": {"relaxation_and_ground_state": ["The learned potential PET-MAD, first guess at the structure, which DFT may not use (38 atoms): 21 s on 4 vCPUs (Intel Xeon).", "r²SCAN single point, 17 runs: from 7 s (38 atoms, 3×3×3 k-mesh, light settings) to 67 s (76 atoms, 40 k-points, spin-polarised) on 16 vCPUs, summing to 5.8 min.", "r²SCAN relaxation (38 atoms, 3×3×3 k-mesh, spin-polarised, 9 steps): 34 s on 16 vCPUs (Intel Xeon).", "r²SCAN single point with band energies, 2 runs (38 atoms, 80 k-points, spin-polarised): 47 s (bands at 10 k-points) and 66 s (bands at 48 k-points) on 16 vCPUs (Intel Xeon).", "Together these used 2.2 vCPU-hours."]}}